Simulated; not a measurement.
{"formula": "MgBeSe2", "space_group": "Cm", "property": "Pockels effect", "method": {"name": "r²SCAN perturbation theory for χ⁽²⁾, the Raman tensors, the Born charges and the vibrations at Γ, in a clamped cell at 0 K and at low optical frequency", "program": "The DFT code for χ⁽²⁾, the Raman tensors and the refractive indices for the vibrations, the Born charges and the clamped permittivity for the crystal's structure, with our own scripts for combining those by Veithen, Gonze and Ghosez's formula", "known_error": "In our tests on ten bulk crystals with gaps over 1.5 eV in r²SCAN, a main entry was typically 16% from the measured one and 0.6 to 1.3 times it, but three or four times off against films of AlN and GaN, and other entries were rougher."}, "notes": ["r is in Voigt's notation, with x along a, y along b and z normal to both. Symmetry gives the entries that aren't listed, and all change sign in the inverted crystal.", "Each largest value is over all polarisations of the light and directions of the field. The field's sense, which isn't given, is the one that makes r positive, and its parts' signs follow that.", "A field E changes the refractive index n by −n³rE/2.", "The electrons' and the ions' parts are given for the six largest entries only.", "The remaining notes are on the crystal's structure and ground state.", "The gap in r²SCAN is typically 20 to 30% too narrow, by our tests."], "structure": {"cell": {"a": 12.912, "b": 3.875, "c": 6.926, "beta": 99.02}, "sites": [["Mg", "2a", 0, 0, 0], ["Mg", "2a", 0.241, 0, 0.7266], ["Be", "2a", 0.4894, 0, 0.4793], ["Be", "2a", 0.748, 0, 0.2476], ["Se", "2a", 0.2002, 0, 0.0782], ["Se", "2a", 0.4404, 0, 0.7742], ["Se", "2a", 0.6658, 0, 0.5121], ["Se", "2a", 0.9247, 0, 0.323]], "relaxed_in": "r²SCAN", "starting_structure": "a calculated one from the Alexandria database"}, "values": {"largest_r_pm_per_V": 0.81, "largest_n3r_pm_per_V": 8.94, "largest_n3r_over_the_permittivity_along_the_field_pm_per_V": 1.13, "of_the_largest_r": {"light_polarised": "at θ = 51° from z and φ = 72° from x", "field": "at θ = 60° from z and φ = 90° from x", "electrons_part_pm_per_V": -0.38, "ions_part_pm_per_V": 1.2, "clamped_permittivity_along_the_field": 7.94, "vibrations_that_give_most": [{"frequency_cm-1": 382, "part_pm_per_V": 0.67, "kinetic_energy": "91% on Be"}, {"frequency_cm-1": 312, "part_pm_per_V": 0.19, "kinetic_energy": "82% on Mg and 18% on Se"}, {"frequency_cm-1": 367, "part_pm_per_V": 0.15, "kinetic_energy": "92% on Be"}]}, "r_pm_per_V": {"r42": -0.66, "r23": -0.52, "r11": 0.27, "r33": -0.25, "r62": -0.25, "r13": -0.11, "r31": 0.08, "r51": -0.07, "r53": -0.06, "r21": -0.05}, "electrons_parts_pm_per_V": {"r42": 0.31, "r23": 0.31, "r11": -0.58, "r33": -0.36, "r62": 0.21, "r13": -0.33}, "ions_parts_pm_per_V": {"r42": -0.97, "r23": -0.83, "r11": 0.84, "r33": 0.11, "r62": -0.46, "r13": 0.22}, "refractive_indices_for_light_polarised": {"at θ = 64° from z and φ = 0° from x": 2.216, "at θ = 26° from z and φ = 180° from x": 2.224, "along b": 2.226}}, "ground_state": {"method": "r²SCAN", "program": "dft", "energy_above_hull_meV_per_atom": 60, "magnetic_order": "none"}, "notes_on_the_results": {"notes": ["The electrons' response keeps r²SCAN's own gap, which is about 3.3 eV on its k-mesh, though a mesh can miss the band edges. The cell is clamped, as above its acoustic resonances, so the part that a piezoelectric strain adds is left out.", "The product n³r is largest for about the same light and field as r.", "The ratio of n³r to the clamped permittivity along the field is largest for about the same light and field as r.", "The structure was relaxed with older ones, and in this build has forces of up to 0.02 eV/Å. The vibrations and the Born charges have the older ones too."]}, "run_times": {"this_property": ["r²SCAN DFPT Γ-point phonons, permittivity and Born charges with their ground state (8 atoms, 60 k-points, further k-points of its own for the field's response): 20 s on 16 vCPUs (AMD EPYC).", "r²SCAN DFPT Raman tensors and χ⁽²⁾ with their ground state (8 atoms, 16 k-points, further k-points of its own for the field's response): 3.0 min on 16 vCPUs (Intel Xeon).", "Together these used 53 vCPU-minutes."]}}